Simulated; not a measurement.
{"formula": "Ba2Ru3O9", "space_group": "I23", "property": "surface energy and work function", "of": {"face": "(1 1 0)", "terminations": ["O, with BaRuO4 at 0.16 Å beneath it as cut", "O, with O at 0.21 Å and Ru at 1.05 Å beneath it as cut"]}, "method": {"name": "r²SCAN on a slab", "program": "dft", "known_error": "In our r²SCAN tests on four faces of Fe and Ni, work functions were 0.25 to 1.0 eV too low, and Fe's mean surface energy matched measurement; other magnets' are untested."}, "notes": ["The slab was started in the crystal's magnetic order, and no other was tried at the face.", "The surface stress is rough: in our test on one face of a metal, it went from 0.8 to 1.9 N/m with the mesh and the thickness.", "The moments are sizes, for each element's outermost atoms, however deep those lie. Each is within a sphere whose radius is about 0.4 of its atom's shortest bond, so a change in that bond at the face changes the value by that alone.", "The cut parts a slightly buckled plane of atoms, and a face that ends in the whole plane can have very different values.", "The cut breaks 11.2 Ba–O (2.64 to 2.94 Å) and 6.4 Ru–O (1.95 Å) bonds per nm², for the two new faces together.", "The slab's two sides differ, so its energy and stress are their means, and any pair of numbers is in the order of the terminations.", "The slab is bare and stoichiometric. A learned potential (PET-OMat) chose its cut and starting positions, from which r²SCAN relaxed it, with its middle held. A reconstruction may have been missed, and no other thickness was tried.", "The remaining notes are on the crystal's structure and ground state.", "Without a U, r²SCAN can turn an insulating oxide or halide with moments into a metal.", "r²SCAN can give a metal moments that are too large, or that the real one lacks, and can choose the wrong order."], "caution": "The crystal's structure or ground state is in some doubt; see the notes after the results.", "values": {"mean_surface_energy_J_per_m2": 0.94, "work_function_eV": [4.11, 4.91], "mean_tensile_surface_stress_averaged_over_directions_N_per_m": 0.5, "outer_atoms_move_out_from_slab_middle_A": [{"O": 0.09}, {"O": 0.1}], "moment_within_spheres_of_topmost_atoms_μB": [{"Ru": 0.41}, {"Ru": 0.76}], "their_moment_within_spheres_in_the_crystal_μB": [{"Ru": 1.29}, {"Ru": 1.29}]}, "structure": {"cell": {"a": 9.404}, "sites": [["Ba", "8c", 0.1881, 0.1881, 0.1881], ["Ru", "12e", 0.3495, 0.5, 0], ["O", "12d", 0.3515, 0, 0], ["O", "24f", 0.0156, 0.3507, 0.7066]], "relaxed_in": "r²SCAN", "starting_structure": "a guess, made by putting other elements into another crystal's structure, and relaxing or resizing it with learned potentials", "slab": {"atoms": 112, "thickness_A": 13.3, "surface_cell": {"a": 9.4, "b": 13.3, "gamma": 90.0}}}, "ground_state": {"method": "r²SCAN", "program": "dft", "energy_above_hull_meV_per_atom": 0, "magnetic_order": "antiferromagnetic"}, "notes_on_the_results": {"notes": ["Another cut of this face gives 0.93 J/m², as the mean of its two sides.", "The remaining notes are on the crystal's structure and ground state.", "The ground state leaves out spin–orbit coupling, which is strong on Ru, and can change or remove the moments, and with them the order and any gap."]}, "run_times": {"this_property": ["The learned potential PET-OMat, first guess at the structure, which DFT may not use (56 atoms): 9 s on 4 vCPUs (AMD EPYC).", "The learned potential PET-OMat, screening and relaxations of candidate slabs, 6 runs: from 7 s (at most 96 atoms) to 3.6 min (at most 160 atoms, 3 faces) on 16 vCPUs, summing to 7.9 min.", "r²SCAN relaxation in a fixed cell, 4 runs (112 atoms, spin-polarised, cell with vacuum): from 7.1 min (9 k-points, 11 steps) to 22 min (12 k-points, 12 steps) on 16 vCPUs (AMD EPYC), summing to 58 min.", "r²SCAN single point, 7 runs (spin-polarised): from 4.7 min (112 atoms, 25 k-points, cell with vacuum) to 24 min (112 atoms, 30 k-points, cell with vacuum) on 16 vCPUs (AMD EPYC), summing to 78 min.", "Together these used 39 vCPU-hours.", "These runs were for 4 cuts of its faces together."]}}